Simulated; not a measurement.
{"formula": "Mn2Pd3Au2", "space_group": "C2/m", "property": "magnetocrystalline anisotropy and orbital moments", "method": {"name": "r²SCAN with spin–orbit coupling, in the projected form, by second variation, summed by tetrahedra", "program": "dft", "known_error": "On 20 ferromagnetic metals in our tests, given their measured structures and orders, it had the measured easy direction for 16 and the anisotropy constant within a factor of two for 10, but another order can reverse its sign. r²SCAN has no unique form for spins that can tilt. On 60 random magnets with small cells, in the DFT code but with smearing, older PAW data and coarser k-meshes, the spin–orbit part in its multicollinear form, which we trust less, differed from the projected form's by a median of 21%, and had the other sign for 6. In the projected form, second variation came within 10% of self-consistent runs for 56 of the 58 of those that had both."}, "notes": ["In the calculated order, spins are opposed in all of the Mn–Mn pairs at 3.10 Å and in none at 3.80 Å. The real crystal's pattern can be another.", "The anisotropy is for 0 K, and includes the dipolar energy. We haven't tested the orbital moments against measurements.", "An element's sites are numbered as they come in the structure.", "The remaining notes are on the crystal's structure and ground state.", "r²SCAN can give a metal moments that are too large, or that the real one lacks, and can choose the wrong order."], "caution": "Some of these results are doubtful; see the notes after them.", "values": {"anisotropy_constant_MJ_per_m3": 0.22, "anisotropy_energy_meV_per_magnetic_atom": 0.075, "easy_axis": "b", "hard_axis": "[0.29 0 1]", "direction_is_clear_of_the_k_point_error": true, "orbital_moments_μB": {"spins along b": {"Mn": 0.011, "Pd1": 0.014, "Au": 0.005}, "spins along [1 0 −0.41]": {"Mn": 0.015, "Pd1": 0.012, "Au": 0.003}}}, "structure": {"cell": {"a": 8.955, "b": 3.894, "c": 6.354, "beta": 98.26}, "sites": [["Mn", "4i", 0.4244, 0, 0.2649], ["Pd", "2a", 0, 0, 0], ["Pd", "4i", 0.2817, 0, 0.8558], ["Au", "4i", 0.1378, 0, 0.4245]], "relaxed_in": "r²SCAN", "starting_structure": "a calculated one from the Alexandria database"}, "ground_state": {"method": "r²SCAN", "program": "dft", "energy_above_hull_meV_per_atom": 54, "magnetic_order": "antiferromagnetic"}, "notes_on_the_results": {"notes": ["Spin–orbit coupling is added to the collinear state by second variation. In r²SCAN the spin moments within atomic spheres are Mn ±4.20, Pd1 ±0.17 μB.", "The easiest direction is b. Spins along [1 0 −0.41] cost 0.075 meV per magnetic atom more, and along [0.29 0 1], the hardest, 0.867. The barrier between the first two is K = 0.219 MJ/m³, to within about 0.061 from the k-points and how they are summed.", "In meV per magnetic atom, the energy along [1 0 −0.41] less that along b is made of +0.021 from spin–orbit coupling in second variation with smearing, +0.012 from removing the smearing and +0.043 from the dipolar fields between the atoms (without a sample's shape). Half the change in each element's spin–orbit energy is Mn −0.080, Pd +0.119, Au −0.016. That splits what two elements cause together equally between them, and would add up to the first part if second order were exact. The shares leave out what removing the smearing adds, so they are at best a rough guide to which element causes the anisotropy.", "Orbital moments are means over a site's atoms, projected on orthogonalised (Löwdin) atomic orbitals, in second variation, and positive where parallel to the atom's spin.", "The elements' parts nearly cancel, so second variation may be far off a self-consistent result.", "The dipolar part is summed over the spin density of the run without spin–orbit coupling. It leaves out each atom's field on itself, taking an atom to be all the points that lie nearest to it. With touching spheres as the atoms, it would be +0.042 meV per magnetic atom, in place of +0.043.", "In its projected form, r²SCAN sees the spin density only along the direction that is being tested, so a tilt of the spins away from that direction has no exchange field.", "The finest k-mesh has 1,800 points. The directions' energies are summed on it by tetrahedra, which have no smearing but converge more slowly with the k-mesh. The density, the spin and orbital moments and the elements' shares have a Gaussian smearing of 0.1 eV. The PAW data and the cutoff, of 528 eV, are the defaults of the DFT code."]}, "run_times": {"this_property": ["r²SCAN single point (14 atoms, 225 k-points, spin-polarised): 35 s on 8 vCPUs (Intel Xeon).", "NumPy and SciPy, dipolar sum over the spin density: 6 s on 8 vCPUs (Intel Xeon).", "r²SCAN single point with force-theorem magnetic anisotropy, continued from the converged state (14 atoms, 225 k-points, 1,800-point k-mesh for the non-self-consistent bands, spin-polarised): 11 min on 8 vCPUs (Intel Xeon).", "Together these used 90 vCPU-minutes."]}}